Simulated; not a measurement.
{"formula": "WGe2", "space_group": "Pnma", "property": "optical response and colour of a metal", "method": {"name": "r²SCAN", "program": "dft", "known_error": "In our tests on 21 metals, its reflectance near 633 nm missed the measured one by 4 percentage points in the median, but by 19 to 28 in copper, TiN and AuAl₂, and in an earlier test by 38 in VN."}, "notes": ["The spectrum is that of independent particles, without local fields or spin–orbit coupling. The free electrons' damping isn't calculated, but taken as 0.1 eV. The transitions between bands are smeared by 0.1 eV, and their lifetimes, which would smooth peaks and dips, are left out.", "A reflectance is a flat surface's at normal incidence, and the colour is that of its mirror reflection in daylight. They and ε are means over polarisations. The film is free-standing and has that mean ε, and the sunlight is AM1.5G. The sphere is far smaller than the wavelength, and a value for a range is a mean over photon energy.", "The lowest plasmon is taken as the first energy at which ε₁ rises through zero with an ε₂ under 2, or under 5 if that zero is sharp. The strongest peak of energy loss can lie far higher. Over 8 eV ε₁ often grazes zero, so the plasmon can be many eV wide, and another zero could have counted. Its energy hasn't been tested against measurement."], "caution": "The crystal's structure or ground state is in some doubt; see the notes after the results.", "structure": {"cell": {"a": 6.377, "b": 3.466, "c": 8.538}, "sites": [["W", "4c", 0.2486, 0.25, 0.1706], ["Ge", "4c", 0.0645, 0.25, 0.8685], ["Ge", "4c", 0.1337, 0.25, 0.4598]], "relaxed_in": "r²SCAN", "starting_structure": "a calculated one from the Materials Project"}, "values": {"unscreened_plasma_energy_of_free_electrons_eV": 1.67, "least_unscreened_plasma_energy_over_polarisations_eV": 1.52, "polarisation_of_plasmon_and_onset": "along b", "lowest_plasmon_eV": 20.5, "interband_onset_eV": null, "reflectance_percent": {"450 nm": 48, "550 nm": 47, "633 nm": 45, "650 nm": 45}, "permittivity_at_633_nm": {"ε1": 22, "ε2": 10}, "interband_ε2": {"0.5 eV": 10, "0.75 eV": 7.6, "1 eV": 8.3, "1.25 eV": 8.4, "1.5 eV": 8.9, "2 eV": 11, "3 eV": 19, "5 eV": 24}, "colour_CIELAB": {"L*": 74, "a*": -1, "b*": -2, "C*": 2}, "sunlight_absorbed_by_an_opaque_piece_percent": 55, "daylight_through_a_10_nm_film_percent": 24, "width_of_hyperbolic_range_eV": 0.0, "absorption_of_a_small_sphere_in_water_um2_per_um3": {"400 to 700 nm": 4.6, "700 to 1350 nm": 1.9}, "mean_interband_ε2_from_800_to_2500_nm": 8.4}, "ground_state": {"method": "r²SCAN", "program": "dft", "energy_above_hull_meV_per_atom": 69, "magnetic_order": "none"}, "notes_on_the_results": {"notes": ["The free electrons' plasma energy is 1.67 eV (1.5 along a, 1.9 along b and 1.6 along c). The plasmon is given for light polarised along b, where the crystal conducts best. That polarisation's ε₁ first rises through zero at 0.41 eV, but with an ε₂ of 15 that is too damped to count as a plasmon. The lowest zero that is sharp, or has little loss, is the plasmon at 20.50 eV.", "Up to 8 eV, the mean ε₂ of the transitions between bands has a local peak of 24 at 5.0 eV. For light polarised along b, the ε₂ of the transitions between bands is already over 1 at 0.3 eV, the lowest energy that is looked at, so no onset is given. A clear window, in which it stays under 1 just above the plasmon, is looked for only where the plasmon lies under 5 eV.", "At 633 nm, depending on the polarisation, it reflects 45% along a, 43% along b and 47% along c, a contrast of 3 points by the unrounded values.", "The absorption of a small sphere of it in water has no strong, clear peak between 0.5 and 5 eV, but rises to 21 μm² per μm³ by 5 eV. The sphere's plasmon needs ε₁ near −3.5 and a small ε₂.", "From 5.26 eV to 5.42 eV, ε₁ is negative for one polarisation and positive for another, and that is the widest of several such stretches. But to count as hyperbolic it has to be larger in size than ε₂ in both, and no such range is 0.05 eV wide. Within that stretch it comes nearest at 5.33 eV, where ε is −1.0 + 28i along a, −0.80 + 24i along b and 0.58 + 19i along c.", "The remaining notes are on the crystal's structure and ground state.", "Learned potentials relaxed some other structures of this formula and put them higher, and DFT didn't calculate them, so one may still be lower."]}, "run_times": {"this_property": ["r²SCAN single point with independent-particle optics (12 atoms, 320 k-points, 78 empty bands): 55 min on 4 vCPUs (Intel Xeon)."]}}